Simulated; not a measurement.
{"formula": "C12H8N4Nd2O14", "space_group": "C2/c", "property": "refractive index and optical absorption", "method": {"name": "r²SCAN+rVV10 by independent particles, moved to HSE06's gap, without excitons, local fields, phonons or spin–orbit coupling", "program": "our DFT code", "known_error": "We have no test with 4f electrons held in the core, and in our tests on 54 other crystals with direct gaps over 1.2 eV, it missed the refractive index measured below the gap by 3% on average."}, "notes": ["Local fields would lower the index and the absorption most for light polarised perpendicular to its layers. In our tests on four layered semiconductors, that index less the one within the layers was 0.2 to 0.6 too high, so a large birefringence may be half the real one, and a small one many times too small or of the wrong sign. The 4f electrons of Nd are held in the core, so every transition from or to them is missing, and the real crystal can absorb light below these onsets.", "Coordinates of k are in the reciprocal axes of the conventional cell.", "The remaining notes are on the crystal's structure and ground state.", "Nd is calculated as trivalent, with its 4f electrons held in the core, so their moment and levels are left out. Its PAW file is pslibrary's, regenerated with an added f projector that was set by agreement with VASP.", "The gap in r²SCAN+rVV10 is usually too narrow, but the 4f levels that are left out, above all Pr's and Tb's, can really lie inside a wide gap, and make the real one narrower still."], "structure": {"cell": {"a": 21.201, "b": 6.784, "c": 13.192, "beta": 104.23}, "sites": [["Nd", "8f", 0.1496, 0.0675, 0.1174], ["C", "8f", 0.0032, 0.0721, 0.9556], ["C", "8f", 0.0895, 0.471, 0.2631], ["C", "8f", 0.1323, 0.3854, 0.4265], ["C", "8f", 0.1383, 0.2331, 0.3593], ["C", "8f", 0.1571, 0.422, 0.54], ["C", "8f", 0.1697, 0.0375, 0.3775], ["O", "8f", 0.0469, 0.1087, 0.6143], ["O", "8f", 0.0592, 0.1409, 0.9626], ["O", "8f", 0.159, 0.4019, 0.0694], ["O", "8f", 0.1714, 0.0584, 0.7953], ["O", "8f", 0.1753, 0.2798, 0.6018], ["O", "8f", 0.1928, 0.0277, 0.9674], ["O", "8f", 0.2355, 0.3921, 0.8039], ["N", "8f", 0.1009, 0.4673, 0.8627], ["N", "8f", 0.1117, 0.29, 0.2578], ["H", "8f", 0.0663, 0.4366, 0.6979], ["H", "8f", 0.0871, 0.3353, 0.889], ["H", "8f", 0.2137, 0.2728, 0.8216], ["H", "8f", 0.2183, 0.3963, 0.728]], "relaxed_in": "r²SCAN+rVV10", "starting_structure": "a measured one from the Crystallography Open Database"}, "values": {"refractive_index_at_long_wavelengths": 1.7, "electronic_permittivity": 2.89, "refractive_index_at_589_nm": 1.74, "refractive_index_at_589_nm_by_polarisation": {"at 8° from a": 1.59, "along b": 1.77, "nearly perpendicular to the ab plane": 1.83}, "birefringence_at_long_wavelengths": 0.218, "birefringence_at_589_nm": 0.241, "abbe_number": 28, "onset_of_direct_absorption_at_1_per_μm_eV": 4.58, "onset_above_band_gap_eV": 0.04, "onset_of_direct_absorption_at_10_per_μm_eV": 4.67, "direct_absorption_at_589_nm_per_μm": 0, "efficiency_of_an_ideal_solar_cell_0.5_μm_thick_by_direct_absorption_percent": 0.0}, "ground_state": {"method": "r²SCAN+rVV10", "program": "our DFT code", "energy_above_hull_meV_per_atom": 116, "magnetic_order_without_4f_moments": "none"}, "notes_on_the_results": {"notes": ["Every transition is moved up by 0.88 eV, which makes the least direct gap 4.54 eV, as in HSE06. That is also its band gap.", "The transition across r²SCAN+rVV10's least direct gap, at the zone-boundary point k = (1, 0, 0), is forbidden or nearly so: its Kane energy 2|p|²/m is under 0.01 eV. The first transition at that point whose mean Kane energy is 1 eV or more lies 0.22 eV higher.", "Some polarisation reaches 1 per μm at 4.56 eV, and at 4.92 eV all of them do, a spread of 0.36 eV. The first polarisation lies along c and the last perpendicular to the bc plane, 89° apart.", "Up to 12 eV, the mean ε₂, smoothed by 0.1 eV, has peaks of 2.5 at 4.9 eV, 3.3 at 6.3 eV and 2.4 at 9.0 eV.", "The onsets share the error of HSE06's gap. In our tests on crystals other than halides to which it gave 4 to 6 eV, HSE06 missed 14 measured band gaps by 0.4 eV on average, nearly always too narrow, and 28 edges of absorption by as much, either way."]}, "run_times": {"this_property": ["Our DFT code, HSE06 single point with band energies (80 atoms, 9 k-points, bands at 6 k-points): 9.2 min on 32 vCPUs (AMD EPYC).", "Our DFT code, r²SCAN+rVV10 single point with independent-particle optics (80 atoms, 25 k-points, 412 bands, k·p interpolation between the k-points): 69 s on 16 vCPUs (AMD EPYC).", "Our DFT code, r²SCAN+rVV10 single point with independent-particle optics (80 atoms, 25 k-points, 1 k-point for the optics, 147 empty bands): 66 s on 16 vCPUs (AMD EPYC).", "Together these used 5.5 vCPU-hours."]}}